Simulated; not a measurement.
{"fragment": "BC", "formula": "BC", "face": "PtSi(011)", "about": "Part of a survey of atoms and small clusters of C, B, Si and P, some with N or O, which a precursor or co-reactant might leave in the thermal atomic layer deposition of PtSi on itself. The slab was cut from the crystal at rev-vdW-DF2's lattice (a = 5.657, b = 3.626, c = 5.967 Å), and is 8.2 Å thick, with its lowest 50% of atoms held and Si outermost. In rev-vdW-DF2 it had the lowest surface energy of 37 endings of 9 low-index faces that aren't polar, each in its smallest cell, at chemical potentials midway between those of the film's equilibria with its two neighbouring solids. In rev-vdW-DF2's tests of this slab with Cl, CO and an adatom, a finer k-mesh than the energies' moved an energy of adsorption by up to 0.02 eV (1.4%), and more held layers by 0.11 eV (9.7%), where the percentages are of those energies' mean size.", "method": "Plane-wave PAW DFT. rev-vdW-DF2 made the structures and vibrations, from starts that learned potentials proposed, and r²SCAN+rVV10, optB88-vdW and RPBE are single points on those structures. optB88-vdW is close kin to rev-vdW-DF2, so their agreement shows little, and RPBE has no dispersion, so it binds large fragments too weakly. A star marks what is adsorbed. Each fragment is alone in its cell on a clean face, where a film that grows is crowded and rough. Energies are electronic, with no zero-point energy unless they say so. The slab is Pt48Si48, with its lowest 48 atoms held, in a cell of 1.58 nm² by 22.5 Å, with a dipole correction. Its k-mesh is 2×2 shifted for structures and 2×2 shifted for energies, which are extrapolated from a Gaussian smearing of 0.2 eV. Each energy had a search for lower electronic states. rev-vdW-DF2's also tested for a magnet, and the other methods have spin only where it found one. Free molecules and solids were relaxed in rev-vdW-DF2 too, in cells and meshes of their own, and each method has one cutoff for them and the slab. Atoms count as bonded within 1.22 times the sum of their covalent radii plus 0.1 Å, and hollows of different stacking aren't told apart. Wavenumbers are with the slab held still, so by the reduced mass the stretch of a bond to one of its atoms is too low, by up to about half where that atom is much the lighter.", "search": "The learned potential PET-MAD relaxed 40 starts, which were made by docking it at random sites. It then tried 16 changes to the lowest. Another learned potential relaxed 48 more starts. DFT relaxed 5 of the proposed structures.", "known_errors": ["Against 9 binding energies of H, O and small molecules on Ru, Rh and Ir, derived from measurements, the mean absolute error was 0.33 eV (29% of the mean size) in rev-vdW-DF2, 0.49 (43%) in r²SCAN+rVV10, 0.33 (29%) in optB88-vdW and 0.29 (25%) in RPBE. In rev-vdW-DF2, all of them were too strong. RPBE's error is mostly that of NH₃ and two alkanes, which it binds too weakly or not at all. In rev-vdW-DF2, 7 differences between them of over 0.2 eV (0.61 on average) were 25% off, and 100% had the right sign. So rev-vdW-DF2 missed our pass mark (0.2 eV and 25%, with differences under 50% off and 85% right in sign). Trends between faces are barely tested. No measured case had a halogen, a precursor or a large ligand, or was on Mo or a compound.", "No measured case had B, Si, P, a bare cluster or a C–C scission, and the error in an energy of formation grows with each atom.", "A random 75 early fragments were searched again, about three times as hard and from another seed. In rev-vdW-DF2 that found a state over 0.1 eV lower (3% of a mean formation energy) in 6 of them, by at most 0.8 eV. The larger ones among them had had about 50 to 65 starts on PET-MAD, where later ones have 112."], "formation_energy_eV": {"reaction": "BH3(g) + CH4(g) → BC* + 3.5 H2(g)", "rev-vdW-DF2": 2.3, "r²SCAN+rVV10": 2.52, "optB88-vdW": 2.34, "RPBE": 2.85, "range": "0.55 eV, 22% of their mean size (0.22 eV without RPBE)", "signs": "agree"}, "in_rev-vdW-DF2": {"bonded": "B to 2 Pt; C to 1 Pt and 2 Si", "bonds_to_the_slab_Å": {"B1–Pt(s)": [1.99, 2.44], "C2–Si(s)": [1.87, 1.97], "C2–Pt(s)": [2.35]}, "own_bonds_Å": {"B1–C2": 1.46}, "bader_charge_e": -1.12, "bader_charges_e": {"B1": 1.07, "C2": -2.19}, "work_function_eV": {"clean": 5.07, "with_it": 5.0}, "d_band_centre_of_the_bonded_atoms_when_clean_eV": -3.4, "largest_move_of_a_slab_atom_Å": 0.95, "wavenumbers_cm-1": "306 331 401 516 608 1273", "poses_and_their_eV_above_it_on_the_structures_mesh": [["B to 2 Pt; C to 1 Pt and 2 Si", 0.0], ["B to 2 Pt; C to 1 Pt and 1 Si", 0.25], ["B to 2 Pt; C to 1 Pt and 1 Si", 0.42], ["B to 1 Pt and 1 Si; C to 1 Si", 0.46], ["B to 1 Pt and 2 Si; C to 1 Si", 0.48]], "structure_Å": "B1 0.00 0.00 0.52; C2 -1.20 0.77 0.82; Pt(s) -0.75 1.23 -1.45; Pt(s) 1.42 -0.78 -0.64; Si(s) -1.41 2.70 0.48; Si(s) -2.74 0.16 -0.03"}, "notes_on_the_results": {"doubts": ["It moves an atom of the slab by 0.95 Å, so it doesn't simply lie on the face as that was cut."]}, "run_times": ["a search for a fragment's poses with the learned potential PET-MAD (98 atoms): 213 s on 16 vCPUs (Intel Xeon).", "relaxations with a learned potential, and not DFT (98 atoms): 6 s on one shared H100.", "rev-vdW-DF2 relaxation of a slab, 6 runs (96 to 98 atoms): 43 to 146 s each on 16 vCPUs (AMD EPYC).", "rev-vdW-DF2 single point on a slab, with a search for lower electronic states, 3 runs (96 to 98 atoms): 43 to 395 s each on 16 vCPUs (AMD EPYC).", "r²SCAN+rVV10 single point on a slab, with a search for lower electronic states, 2 runs (96 to 98 atoms): 157 to 204 s each on 16 vCPUs (AMD EPYC).", "optB88-vdW single point on a slab, with a search for lower electronic states, 2 runs (96 to 98 atoms): 54 to 164 s each on 16 vCPUs (AMD EPYC, Intel Xeon).", "RPBE single point on a slab, with a search for lower electronic states, 2 runs (96 to 98 atoms): 30 to 36 s each on 16 vCPUs (AMD EPYC).", "rev-vdW-DF2 force constants of an adsorbate by finite differences in the DFT code (98 atoms): 252 s on 16 vCPUs (AMD EPYC)."]}